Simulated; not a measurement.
{"title": "La dissolved in ε-TaN", "series": ["Guests in ε-TaN, on the Ta site", "La in conducting nitrides, on a metal's site"], "method": "Plane-wave PAW DFT in our DFT code, in a neutral periodic cell of the ideal crystal, of fixed size, at 0 K, with no zero-point energy or spin–orbit coupling. The learned potential PET-OMat-S 1.0 proposed starting structures, and gives none of the values. r²SCAN relaxed them with quicker settings: a 2×2×2 k-mesh, a smearing of 0.2 eV, coarser grids, larger cores for a host's late metals, and plane waves that fade out around 390 eV. r²SCAN's energies are single points at those structures, on a 5×4×4 mesh (interpolated from a coarser one) with that cutoff at 510 eV and a search for lower electronic and magnetic states, and are extrapolated from a smearing of 0.1 eV to none. PBEsol, RPBE and optB86b-vdW gave single points on the coarse mesh, with spin only where r²SCAN has moments and with those structures stretched to each one's own lattice, and take r²SCAN's correction for the mesh. Tantalum has 13 valence electrons.", "definitions": "A solution energy is that of putting one guest atom in the crystal, and is positive where that costs energy. The guest comes from double hexagonal close-packed La. A removed host atom goes to a reservoir at either of two limits. Each is where the host meets that pure element (body-centred cubic Ta; N₂ gas) or, if that comes first, where the other element's vacancies cost nothing. Each method has its own limits, which are named as in r²SCAN. These are outer bounds, which ignore antisites, the host's other compounds and any that the guest would form. A relaxation volume is by how much the defect would swell the crystal at a fixed shape (which the bulk modulus also assumes), from the cell's pressure. The strain energy is roughly what that swelling would take off the solution energy, and hasn't been taken off. A route's highest saddle includes the making of any vacancy, and so is its activation energy in equilibrium, along its easiest direction. Routes and sites that aren't listed aren't compared, and may be lower.", "known_errors": "These solution energies haven't been checked against measurements. In compounds, activation energies were on average 51% off the measured ones, and 9 of 10 were too high. That misses our mark for the values. In tests, a final mesh 1.6 times as dense moved 9 solution energies by 0.03 eV on average (0.9% of their size, and 0.06 eV at most). Cells of twice the size moved 15 solution energies by 0.05 eV on average (1.4% of their size, and 0.19 eV at most). VASP in our DFT code's place moved 9 solution energies by 0.01 eV on average (0.3% of their size, and 0.03 eV at most).", "doubts": ["Some of these results are doubtful; see the notes after them."], "host": {"name": "ε-TaN", "structure": "the hexagonal ε phase", "space_group": "P-62m (189)", "r²SCAN lattice constants, Å": [5.201, 5.201, 2.909], "r²SCAN bulk modulus, GPa": 324, "supercell": "270 sites, at least 14.55 Å from their images", "formation energy, eV per atom": {"r²SCAN": -1.35, "PBEsol": -1.34, "RPBE": -0.98, "optB86b-vdW": -1.34}, "r²SCAN mean Bader charges, e": {"Ta": 1.72, "N": -1.72}, "r²SCAN chemical potentials, in eV from the pure elements'": {"Ta-rich": {"Ta": 0.0, "N": -2.7}, "N-rich": {"Ta": -2.7, "N": 0.0}}}, "sites": {"on the Ta site": {"solution energy, eV": {"against pure Ta": {"r²SCAN": 1.98, "PBEsol": 1.75, "RPBE": 1.77, "optB86b-vdW": 1.68}, "Ta-rich": {"r²SCAN": 1.98, "PBEsol": 1.75, "RPBE": 1.77, "optB86b-vdW": 1.68}, "N-rich": {"r²SCAN": -0.72, "PBEsol": -0.94, "RPBE": -0.2, "optB86b-vdW": -1.0}}, "agreement": "r²SCAN, PBEsol, RPBE and optB86b-vdW put its value against pure Ta from 1.68 to 1.98 eV, a spread of 15% of r²SCAN's value.", "in r²SCAN": {"guest's nearest atoms' distances, Å": {"N": [2.28, 2.28, 2.28]}, "guest's Bader charge, e": 1.24, "guest's Bader volume, Å³": 17.7, "guest's moment, μB": 0.0, "relaxation volume, Å³": 8.6, "those distances in the perfect crystal, Å": {"N": [2.04, 2.04, 2.04]}, "guest's distance from the site, Å": 0.0, "largest move of a host atom, Å": 0.24, "strain energy of the fixed cell, eV": 0.02, "atoms around the guest (x y z from it, Å)": "N -1.14 -1.97 0.00; N -1.14 1.97 0.00; N 2.28 0.00 0.00; Ta 0.00 0.00 -2.99; Ta 0.00 0.00 2.99; N 1.57 -2.71 0.00; N 1.57 2.71 0.00; N -3.13 0.00 0.00; Ta -2.64 1.53 -1.46; Ta -2.64 -1.53 -1.46; Ta -2.64 -1.53 1.46; Ta -2.64 1.53 1.46; Ta 2.65 -1.51 -1.46; Ta 2.65 1.51 -1.46; Ta 2.65 -1.51 1.46; Ta 2.65 1.51 1.46; Ta -0.01 -3.05 -1.46; Ta -0.01 3.05 -1.46; Ta -0.01 3.05 1.46; Ta -0.01 -3.05 1.46", "each Wyckoff site's energy over the lowest, with the quicker settings, eV": [["1a", 0.0], ["2d", 0.8]]}}}, "compared": {"Ta-rich": {"each route's highest saddle over the guest on its lowest site, eV": {"by Ta vacancies": {"r²SCAN": 7.53, "PBEsol": 7.84, "RPBE": 6.49, "optB86b-vdW": 7.57}}}, "N-rich": {"each route's highest saddle over the guest on its lowest site, or in a pair with a vacancy where that lies lower, eV": {"by Ta vacancies": {"r²SCAN": 5.31, "PBEsol": 5.51, "RPBE": 4.68, "optB86b-vdW": 5.31}}, "such a pair's depth under the lowest site, with its vacancy paid for and with no clusters, eV": {"on Ta sites": {"r²SCAN": 0.48, "PBEsol": 0.36, "RPBE": 0.16, "optB86b-vdW": 0.42}}}}, "notes_on_the_results": {"doubts": ["The route by Ta vacancies has doubts, which its own record lists."]}, "run_times": ["r²SCAN relaxation of the perfect supercell, in our DFT code (270 atoms): 568 s on 16 vCPUs (AMD EPYC).", "r²SCAN single points at the full cutoff, on the fine mesh with a search for lower electronic states, and on the coarse mesh, in our DFT code (270 atoms): 63 s on one H200.", "single points in PBEsol, RPBE, optB86b-vdW, in our DFT code (270 atoms): 1,193 s on 8 vCPUs (AMD EPYC).", "relaxations of a reference crystal or molecule in each functional, in our DFT code, 8 runs (1 to 6 atoms): 5 to 84 s each on 8 vCPUs (AMD EPYC, Intel Xeon).", "a search for single sites' forms with the learned potential PET-OMat-S 1.0, which only proposes structures (270 atoms): 271 s on 4 vCPUs (AMD EPYC).", "r²SCAN relaxations of one site, in our DFT code (270 atoms): 1,125 s on 8 vCPUs (AMD EPYC 9755).", "r²SCAN single points at the full cutoff, on the fine mesh with a search for lower electronic states, and on the coarse mesh, in our DFT code (270 atoms): 86 s on one H100.", "single points in PBEsol, RPBE, optB86b-vdW, in our DFT code (270 atoms): 23 s on one H100."]}